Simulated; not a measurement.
{"formula": "La3AmZr4O14", "space_group": "R-3m", "property": "Bader charges", "method": {"name": "r²SCAN, with Bader's analysis of the density", "program": "our DFT code", "known_error": "In our tests on over 100 crystals, our DFT code's and VASP's mean charges of an element differed by 0.01 e in the median, and by about 0.3 e at most, in perchlorates, where our DFT code's match a calculation with all the electrons."}, "notes": ["A Bader charge is not an oxidation state: in a salt it's usually smaller, and in an alloy it also counts how the atoms share the space.", "Our own script averages the atoms' charges, and gives any maximum of the density on a bond between two like atoms of a non-metal or metalloid to those atoms.", "The values leave out spin–orbit coupling.", "The remaining notes are on the crystal's structure and ground state.", "Nearly all the compounds of Am from which the hull is built are copies of like elements' compounds, so a missing competing phase is likelier than usual.", "A partly filled 5f shell has several states in r²SCAN, and a calculation can end in one that is up to 0.1 eV per atom above the lowest, with another gap and another ranking of the magnetic orders. In our tests against measurement, r²SCAN bound trivalent americium too weakly, by about 0.8 eV for each Am atom, and tetravalent by 0.4. So it can make americium divalent where it really isn't.", "The ground state's moments on americium are the spins alone, without the orbital moments that spin–orbit coupling brings. In trivalent americium, the usual kind, the orbital moment cancels the spin, so americium may really have no moment.", "r²SCAN puts the filled 5f levels of americium too high and the empty ones too low, so the real gap may be much wider than r²SCAN's, as it was by 1.5 to 2 eV in our tests of three dioxides.", "With spin–orbit coupling a gap in r²SCAN is usually too narrow, so it needn't be nearer the real one than the gap without.", "r²SCAN can choose the wrong magnetic order, or give one to a crystal that really has none."], "caution": "The crystal's structure or ground state is in some doubt; see the notes after the results.", "structure": {"cell": {"a": 7.62, "c": 18.666}, "sites": [["La", "9d", 0.5, 0, 0.5], ["Am", "3a", 0, 0, 0], ["Zr", "3b", 0, 0, 0.5], ["Zr", "9e", 0.5, 0, 0], ["O", "6c", 0, 0, 0.1222], ["O", "18h", 0.1381, 0.8619, 0.444], ["O", "18h", 0.1389, 0.8611, 0.694]], "relaxed_in": "r²SCAN", "starting_structure": "a guess, made by putting other elements into another crystal's structure, with its cell estimated from like compounds, by learned potentials and a fit to DFT's volumes"}, "values": {"mean_charges_e": {"La": 2.17, "Am": 2.11, "Zr": 2.68, "O": -1.38}, "mean_basin_volumes_Å3": {"La": 18.2, "Am": 17.9, "Zr": 10.2, "O": 14.3}}, "ground_state": {"method": "r²SCAN", "program": "our DFT code", "energy_above_hull_meV_per_atom": 1, "magnetic_order": "ferromagnetic", "kind_of_order_is_decided_in_this_method": false}, "notes_on_the_results": {"notes": ["The remaining notes are on the crystal's structure and ground state.", "The magnetic order is undecided, since the lowest states are too close to rank with confidence. The spins lie 7.6 Å or more apart and hardly couple, so they would be paramagnetic at all but the lowest temperatures."]}, "run_times": {"this_property": ["Our DFT code, r²SCAN single point with Bader charges (22 atoms, 128 k-points, spin-polarised): 27 s on 16 vCPUs (Intel Xeon)."]}}